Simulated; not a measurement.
{"formula": "RbGdSe4", "space_group": "P4/nbm", "property": "relaxed structure and formation energy", "method": {"name": "r²SCAN+rVV10", "program": "dft"}, "notes": ["A learned potential took the relaxation's first steps, and DFT finished it. No distortion of lower symmetry was looked for, except any that an order of spins or orbitals brings, so the crystal may be unstable against one.", "The hull is built from a list of measured and predicted phases of these elements, in the same method. Most of those were relaxed by a learned potential and then loosely by DFT, which in a few left the potential's cell as it was.", "The formation energy is relative to bcc Rb, ferromagnetic hcp Gd and trigonal Se.", "Our list of phases has no other structure of this formula, so none was compared.", "r²SCAN+rVV10 can choose the wrong magnetic order, or give one to a crystal that really has none."], "caution": "Some of these results are doubtful; see the notes after them.", "structure": {"origin_choice": 2, "cell": {"a": 6.286, "c": 8.52}, "sites": [["Rb", "2a", 0.25, 0.25, 0], ["Gd", "2b", 0.25, 0.25, 0.5], ["Se", "8m", 0.1151, 0.8849, 0.2972]], "relaxed_in": "r²SCAN+rVV10", "before_relaxation": {"source": "a calculated one from the Open Quantum Materials Database", "space_group": "P4/nbm", "origin_choice": 2, "cell": {"a": 6.313, "c": 8.708}, "sites": [["Rb", "2a", 0.25, 0.25, 0], ["Gd", "2b", 0.25, 0.25, 0.5], ["Se", "8m", 0.1138, 0.8862, 0.3006]]}}, "values": {"formation_energy_eV_per_atom": -1.357, "energy_above_hull_meV_per_atom": 0, "cohesive_energy_eV_per_atom": 4.01, "band_gap_eV": 0.86, "gap_is_direct": false, "least_direct_gap_eV": 1.71, "density_g_per_cm3": 5.51, "volume_Å3_per_atom": 28.06, "magnetic_order": "antiferromagnetic", "kind_of_order_is_decided_in_this_method": true, "net_moment_μB_per_formula_unit": 0.0, "dimensions_of_bonding": 3, "is_polar": false, "nearest_neighbours_Å": {"Se–Se": 2.4, "Gd–Se": 3.0, "Rb–Se": 3.52}, "neighbours": {"Rb": "8 Se at 3.52 Å", "Gd": "8 Se at 3.00 Å [GdSe₈ square antiprism]", "Se": "1 Se at 2.40 Å, 2 Gd at 3.00 Å and 2 Rb at 3.52 Å"}, "lowest_mixture_of_other_formulas": [{"formula": "RbGdSe2", "space_group": "R-3m", "share_of_atoms": 0.667, "formation_energy_eV_per_atom": -2.008, "structure_is_from": "the Materials Project"}, {"formula": "Se", "share_of_atoms": 0.333}], "energy_above_that_mixture_meV_per_atom": -19}, "notes_on_the_results": {"notes": ["Through its 8 Se, Gd shares edges with 4 Gd. That count leaves out Rb.", "The relaxed crystal is itself among the listed phases, one built by analogy with a form of RbGdTe₄.", "The band gap is indirect, from Γ to a point near k = (0.28, 0.28, 0.01). The least direct gap lies at Γ. Here k is in the reciprocal axes of the conventional cell.", "At its size, the gap in r²SCAN+rVV10 is typically 20 to 40% too narrow, by our tests, and can be under half the real one."], "on_the_method": {"known_error": "On compounds with a large volume per atom in our tests, it missed measured formation enthalpies by 0.06 eV per atom and volumes by 1.7% on average. Its competing phases and elements may have used any of our builds. Put on one zero, their energies agreed within 0.13 meV per atom in nine of ten, but about one magnetic run in fifty ended in another state."}}, "run_times": {"relaxation_and_ground_state": ["The learned potential PET-OMat, first guess at the structure, which DFT may not use (12 atoms): 7 s on 4 vCPUs (AMD EPYC).", "r²SCAN+rVV10 single point, 5 runs (12 atoms, spin-polarised): from 13 s (64 k-points, light settings) to 33 s (108 k-points) on 4 vCPUs (Intel Xeon), summing to 1.9 min.", "r²SCAN+rVV10 single point, 7 runs (spin-polarised): from 9 s to 19 s (both of those: 24 atoms, 32 k-points, light settings) on 16 vCPUs (Intel Xeon), summing to 1.8 min.", "r²SCAN+rVV10 relaxation (12 atoms, 64 k-points, spin-polarised, 6 steps): 13 s on 16 vCPUs (Intel Xeon).", "r²SCAN+rVV10 single point with band energies, 3 runs (12 atoms, 108 k-points, spin-polarised): from 12 s (bands at 11 k-points) to 36 s (bands at 62 k-points) on 16 vCPUs (Intel Xeon), summing to 69 s.", "Together these used 58 vCPU-minutes."]}}